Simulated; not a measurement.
{"formula": "MgRhPt6", "space_group": "P4/mmm", "property": "magnetic moments under pressure", "method": {"name": "r²SCAN, from cells of slightly less and more volume with the shape and atoms relaxed, at 0 K", "program": "dft", "known_error": "In our tests of r²SCAN on three strongly magnetic metals, the net moment's fall with pressure was within 12% of the measured one in two of them, but three times too small in YFe₂, and in 29 crystals whose d ln m/d ln V was 1 or more, another meta-GGA found no magnetic order in half, and typically differed by a factor of two in the rest."}, "notes": ["The values leave out spin–orbit coupling.", "The remaining notes are on the crystal's structure and ground state.", "The magnetic orders were compared without spin–orbit coupling, which is strong on Rh, and can change which is lowest.", "r²SCAN can give a metal moments that are too large, or that the real one lacks, and can choose the wrong order."], "structure": {"cell": {"a": 5.533, "c": 3.948}, "sites": [["Mg", "1a", 0, 0, 0], ["Rh", "1c", 0.5, 0.5, 0], ["Pt", "2f", 0, 0.5, 0], ["Pt", "4k", 0.2515, 0.2515, 0.5]], "relaxed_in": "r²SCAN", "starting_structure": "a calculated one from the Alexandria database"}, "values": {"log_moment_slope_with_log_volume": 4.73, "hydrostatic_bulk_modulus_GPa": 228}, "ground_state": {"method": "r²SCAN", "program": "dft", "energy_above_hull_meV_per_atom": 32, "magnetic_order": "ferromagnetic"}, "notes_on_the_results": {"notes": ["With 2% less and more volume (steps of 0.02 in ln V), and the shape and atoms relaxed, in the same magnetic order, the pressure changes by +4.81 and −4.31 GPa, which is a bulk modulus of 228 GPa. Each 1% of volume changes a by 0.33% and c by 0.34%.", "The integral of the spin density's size, which is 0.32 μB per atom, changes by −9.09% when squeezed and by +9.82% when stretched, so d ln m/d ln V is 4.73. The net moment changes by −0.209 and +0.226 μB per formula unit."]}, "run_times": {"this_property": ["r²SCAN relaxation in a fixed cell, 7 runs (8 atoms, 784 k-points, spin-polarised): from 11 s (1 step) to 23 s (2 steps) on 16 vCPUs, summing to 2.1 min."]}}